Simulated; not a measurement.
{"material": "amorphous SiO₂/largely crystalline HfO₂ with an oxide layer of 75% Sm and 25% Ga", "family": "dipole layers between amorphous silica and largely crystalline hafnia", "design": {"dopant": "Sm", "codopant": "Ga", "share": 25}, "added_cations_1e14_per_cm2": {"Ga": 1.81, "Sm": 5.44}, "method": "Learned potentials made this structure. NEP89 quenched the two films, and PET-MAD relaxed them, and then, with every mass set to 25 u, melted the middle of the stack at 5000 K, held it at 3200 K for 4.5 ps, cooled it to 1400 K in 9 ps and then to 100 K, and relaxed it. r²SCAN in our DFT code at 500 eV (PAW, Γ point, dipole correction) then relaxed it for up to 12 steps, towards 0.12 eV/Å. Atoms tagged 0 stayed where the potentials put them, and those tagged 2 moved as one body. The undoped stacks' and crystalline oxides' values were calculated beforehand in our DFT code, with the same PAW files. A threshold shift is the vacuum step of a blank, which is the same stack with a layer of HfO₂, less this stack's. The learned potential is poor for open 4f shells, so it melted Y in place of Sm, and only the DFT relaxation tells the two apart. There Sm is trivalent, with its 4f electrons held in the core, so their levels are left out of the gap.", "check_against_measurements": "This method missed its check: for six elements, differences between mean shifts were 0.32 V off, where 0.25 was allowed and predicting no change gives 0.44. That supports a large change's direction, and not its size. The other quantities are unchecked. No measured shift was compared for Ga. No measured shift was compared for Sm.", "limits": "There is no silicon channel, gate metal or fixed charge, and the layer was put at the interface by hand. The potentials have no explicit long-range electrostatics. PET-MAD's energies favour large dipoles more than r²SCAN's do, so it probably exaggerates differences between layers. The slab's free faces can set its gap. The melt's height is fixed by an assumed volume for each oxide, which the added thickness mostly repeats.", "note": "This is one small glass. Its step scatters from glass to glass by 0.6 to 1.2 V, depending on the layer, so only the mean of many is a prediction. A state's shares are as our DFT code divides it among the atoms, and another division would give other shares.", "caution": "Some of these results are doubtful; see the notes after them.", "zero_of_the_shifts": "The blank only adds HfO₂ to HfO₂, which should shift nothing, yet its vacuum step lies 0.26 ± 0.05 V from that of the stack with no layer, for an unknown cause. So the zero of these shifts is unsure by about that much, and those from the blank were mostly more negative than the measured ones.", "threshold_shift_of_all_cells_V": {"mean": -0.354, "standard_error": 0.072, "cells": 126, "mean_from_the_stack_with_no_layer": -0.102}, "r2SCAN": {"vacuum_step_hafnia_less_silica_eV": -0.579, "slab_gap_eV": 4.188, "highest_filled_state_shares": {"O": 0.94, "Si": 0.0, "Hf": 0.05, "Sm": 0.0, "Ga": 0.0}, "lowest_empty_state_shares": {"O": 0.52, "Si": 0.07, "Hf": 0.34, "Sm": 0.04, "Ga": 0.02}, "threshold_shift_V": -0.98, "largest_force_left_eV_per_angstrom": 0.084, "dopants": {"Ga": {"effective_coordination_number": 3.77, "oxygen_bond_angstrom": 1.833, "share_of_its_oxygens_on_Si": 0.62, "share_of_its_oxygens_on_Hf": 0.38}, "Sm": {"effective_coordination_number": 5.12, "oxygen_bond_angstrom": 2.334, "share_of_its_oxygens_on_Si": 0.44, "share_of_its_oxygens_on_Hf": 0.68}}, "Si_O_Si_bridges": 41, "oxygens_on_one_Si": 14, "O_O_bonds": 0}, "structure_from_the_learned_potentials": {"cell_angstrom": [10.5, 10.5, 29.0], "elements": "O O Si O O O O Si Si O O Si O O O Si O O Si Si Si O O Si O O O Si O O Si Si O O O O O Si Si O O O Si Si O O Si O O Si O O O O O O O O O Si O Si Si O O O O Si Si O O Si O Hf O Hf O Hf Hf O O Hf Hf O O O O Hf O O O O O O O Hf O Hf O Hf O Hf O O Hf O O Hf O O O Hf O Hf O O O O O Hf O O O Hf O O O O Hf Hf O Hf Hf Hf O O O Hf O O O O O Hf O O O Sm Ga Sm O O Ga Sm Sm O Sm O Sm O O O O O", "tags": "01110100010100111001001000001100110001001010111011101010000110101111011111221112112122221122211211111212211122222222111112111212122112122221122211111111111111111111", "positions_angstrom": [[2.293, 9.936, 7.071], [7.962, 0.638, 9.786], [5.476, 9.072, 11.237], [3.847, 3.623, 10.764], [10.026, 10.475, 7.276], [3.748, 3.246, 13.751], [7.614, 9.796, 5.968], [3.198, 8.731, 6.477], [0.568, 2.601, 8.544], [6.657, 8.86, 12.344], [9.346, 1.275, 5.18], [2.884, 9.811, 12.678], [1.461, 1.271, 8.552], [9.196, 4.045, 5.311], [6.894, 6.241, 13.074], [6.437, 6.634, 9.606], [9.337, 5.873, 11.839], [6.15, 9.936, 8.123], [1.002, 10.329, 7.971], [8.518, 5.914, 13.242], [3.392, 6.002, 7.353], [3.493, 7.612, 7.63], [0.165, 1.302, 13.945], [0.441, 7.893, 5.677], [5.853, 1.203, 6.162], [0.282, 7.858, 7.318], [1.754, 5.787, 7.42], [6.083, 5.442, 6.619], [8.024, 6.936, 9.814], [5.556, 0.146, 10.615], [0.398, 6.431, 8.129], [9.341, 2.633, 6.1], [5.851, 5.552, 10.631], [3.294, 0.83, 12.492], [2.081, 8.043, 5.405], [0.166, 2.857, 7.002], [4.703, 9.292, 5.995], [2.927, 4.418, 9.644], [6.062, 10.117, 6.507], [10.09, 9.16, 5.096], [2.742, 7.411, 15.699], [6.029, 2.026, 8.622], [3.806, 4.792, 14.337], [9.2, 10.286, 5.871], [0.94, 9.401, 9.318], [1.54, 3.719, 9.21], [0.371, 9.535, 10.799], [9.614, 5.577, 7.533], [10.164, 0.431, 11.138], [7.032, 7.809, 13.539], [9.781, 2.486, 9.524], [6.267, 6.156, 8.062], [4.056, 8.889, 11.991], [4.55, 5.86, 6.152], [1.456, 9.356, 11.996], [10.116, 6.56, 5.165], [7.469, 5.895, 5.846], [5.995, 3.833, 6.623], [8.076, 2.392, 7.08], [6.454, 0.562, 9.26], [5.114, 4.759, 15.316], [9.087, 5.544, 5.956], [9.058, 1.54, 10.639], [3.85, 4.76, 8.323], [9.75, 8.414, 11.168], [0.466, 8.902, 15.734], [5.661, 8.042, 10.014], [2.106, 8.875, 15.676], [6.465, 2.39, 7.105], [8.464, 2.234, 11.928], [0.183, 6.53, 9.694], [9.411, 6.914, 10.621], [3.664, 7.352, 19.666], [6.903, 3.364, 18.581], [4.652, 0.599, 21.895], [8.144, 1.861, 23.474], [8.114, 7.85, 16.831], [0.923, 5.889, 19.726], [4.502, 1.829, 20.01], [6.39, 3.012, 23.903], [1.203, 4.598, 18.078], [7.075, 9.651, 16.268], [9.89, 4.447, 22.372], [8.182, 10.219, 17.891], [4.652, 5.849, 21.89], [9.897, 0.57, 23.848], [1.141, 0.604, 21.89], [4.646, 7.108, 23.471], [9.974, 10.176, 20.108], [8.821, 4.65, 14.115], [9.9, 8.262, 23.901], [8.148, 8.577, 22.088], [4.649, 8.576, 22.082], [6.575, 1.881, 19.997], [10.281, 2.992, 16.016], [4.645, 1.861, 23.474], [2.572, 2.082, 20.206], [4.57, 5.594, 19.699], [6.311, 2.311, 13.732], [5.346, 2.612, 15.414], [4.294, 5.789, 17.653], [1.142, 1.862, 23.473], [0.86, 1.388, 18.142], [1.141, 3.328, 22.081], [1.143, 7.112, 23.468], [5.574, 0.514, 15.892], [6.829, 2.893, 16.654], [2.459, 5.93, 16.965], [6.401, 0.571, 23.846], [4.644, 3.323, 22.079], [2.894, 5.819, 23.833], [9.897, 9.699, 22.374], [8.14, 5.854, 21.891], [2.893, 4.442, 22.369], [8.142, 3.328, 22.083], [1.136, 5.852, 21.888], [7.712, 5.181, 18.045], [2.759, 4.906, 20.279], [8.273, 10.477, 14.852], [8.068, 0.517, 19.715], [1.24, 7.127, 18.071], [2.894, 8.259, 23.899], [2.916, 9.779, 20.25], [4.888, 8.841, 19.298], [9.861, 4.682, 20.15], [6.395, 5.819, 23.847], [9.672, 7.234, 19.599], [6.394, 8.261, 23.904], [1.449, 0.53, 19.843], [6.4, 9.694, 22.377], [8.152, 0.604, 21.892], [10.395, 3.045, 17.928], [8.005, 6.15, 19.792], [6.393, 4.446, 22.374], [4.837, 3.442, 18.866], [9.892, 3.013, 23.901], [2.894, 0.57, 23.841], [8.146, 7.109, 23.475], [2.893, 3.011, 23.899], [6.299, 8.13, 14.916], [6.499, 9.716, 20.272], [1.146, 8.579, 22.077], [9.891, 5.82, 23.843], [2.897, 9.695, 22.374], [8.703, 7.592, 13.732], [2.414, 4.762, 15.244], [6.496, 4.677, 20.302], [9.874, 8.533, 17.808], [4.018, 0.397, 16.874], [4.837, 2.187, 12.082], [2.608, 9.784, 16.902], [2.534, 9.568, 14.245], [4.236, 5.576, 11.445], [1.682, 2.496, 14.937], [6.248, 6.607, 16.755], [3.904, 5.876, 13.168], [10.043, 9.759, 13.927], [6.256, 7.09, 19.389], [8.65, 2.43, 14.149], [4.556, 0.42, 18.625], [3.451, 2.009, 16.136], [5.476, 8.673, 17.397], [2.766, 5.856, 10.393], [8.719, 2.358, 18.83]]}, "structure_after_r2SCAN": {"cell_angstrom": [10.5, 10.5, 29.0], "elements": "O O Si O O O O Si Si O O Si O O O Si O O Si Si Si O O Si O O O Si O O Si Si O O O O O Si Si O O O Si Si O O Si O O Si O O O O O O O O O Si O Si Si O O O O Si Si O O Si O Hf O Hf O Hf Hf O O Hf Hf O O O O Hf O O O O O O O Hf O Hf O Hf O Hf O O Hf O O Hf O O O Hf O Hf O O O O O Hf O O O Hf O O O O Hf Hf O Hf Hf Hf O O O Hf O O O O O Hf O O O Sm Ga Sm O O Ga Sm Sm O Sm O Sm O O O O O", "tags": "01110100010100111001001000001100110001001010111011101010000110101111011111221112112122221122211211111212211122222222111112111212122112122221122211111111111111111111", "positions_angstrom": [[2.293, 9.936, 7.071], [8.004, 0.597, 9.676], [5.506, 9.064, 11.212], [3.836, 3.655, 10.763], [10.026, 10.475, 7.276], [3.861, 3.314, 13.712], [7.614, 9.796, 5.968], [3.198, 8.731, 6.477], [0.568, 2.601, 8.544], [6.68, 8.838, 12.315], [9.346, 1.275, 5.18], [2.937, 9.854, 12.659], [1.461, 1.271, 8.552], [9.196, 4.045, 5.311], [6.866, 6.229, 13.089], [6.449, 6.633, 9.606], [9.303, 5.862, 11.822], [6.15, 9.936, 8.123], [1.002, 10.329, 7.971], [8.5, 5.908, 13.237], [3.392, 6.002, 7.353], [3.493, 7.612, 7.63], [0.183, 1.245, 13.794], [0.441, 7.893, 5.677], [5.853, 1.203, 6.162], [0.282, 7.858, 7.318], [1.754, 5.787, 7.42], [6.083, 5.442, 6.619], [8.03, 6.976, 9.808], [5.614, 0.131, 10.6], [0.398, 6.431, 8.129], [9.341, 2.633, 6.1], [5.863, 5.554, 10.63], [3.363, 0.88, 12.547], [2.081, 8.043, 5.405], [0.166, 2.857, 7.002], [4.703, 9.292, 5.995], [2.917, 4.43, 9.642], [6.062, 10.117, 6.507], [10.09, 9.16, 5.096], [2.828, 7.368, 15.674], [6.029, 2.026, 8.622], [3.828, 4.853, 14.312], [9.2, 10.286, 5.871], [0.94, 9.386, 9.296], [1.534, 3.728, 9.195], [0.392, 9.554, 10.781], [9.614, 5.577, 7.533], [10.151, 0.438, 11.08], [7.016, 7.802, 13.54], [9.776, 2.501, 9.514], [6.267, 6.156, 8.062], [4.084, 8.92, 11.956], [4.55, 5.86, 6.152], [1.524, 9.435, 11.931], [10.116, 6.56, 5.165], [7.469, 5.895, 5.846], [5.995, 3.833, 6.623], [8.076, 2.392, 7.08], [6.476, 0.556, 9.239], [5.104, 4.851, 15.327], [9.087, 5.544, 5.956], [9.028, 1.525, 10.587], [3.85, 4.76, 8.323], [9.812, 8.404, 11.2], [0.582, 8.859, 15.726], [5.657, 8.037, 9.986], [2.217, 8.839, 15.658], [6.465, 2.39, 7.105], [8.3, 2.189, 11.822], [0.175, 6.523, 9.69], [9.414, 6.92, 10.626], [3.764, 7.457, 19.718], [6.993, 3.452, 18.633], [4.711, 0.716, 21.926], [8.203, 1.978, 23.505], [8.204, 7.963, 16.838], [0.977, 5.896, 19.736], [4.56, 1.921, 20.025], [6.449, 3.129, 23.934], [1.226, 4.569, 18.082], [7.142, 9.702, 16.296], [9.949, 4.563, 22.403], [8.189, 10.351, 17.91], [4.71, 5.965, 21.921], [9.956, 0.687, 23.879], [1.2, 0.721, 21.922], [4.705, 7.225, 23.502], [10.022, 10.259, 20.139], [8.84, 4.682, 14.139], [9.958, 8.378, 23.932], [8.206, 8.694, 22.119], [4.708, 8.692, 22.114], [6.639, 1.968, 20.034], [10.371, 2.926, 15.942], [4.704, 1.978, 23.505], [2.622, 2.18, 20.185], [4.627, 5.69, 19.738], [6.37, 2.349, 13.82], [5.384, 2.689, 15.469], [4.274, 5.826, 17.712], [1.2, 1.978, 23.504], [0.881, 1.306, 18.108], [1.2, 3.445, 22.112], [1.202, 7.228, 23.499], [5.664, 0.598, 15.91], [6.864, 3.015, 16.692], [2.484, 5.89, 16.95], [6.46, 0.687, 23.877], [4.703, 3.439, 22.11], [2.952, 5.936, 23.864], [9.956, 9.815, 22.406], [8.199, 5.971, 21.922], [2.951, 4.558, 22.4], [8.2, 3.444, 22.114], [1.194, 5.969, 21.919], [7.834, 5.242, 18.087], [2.821, 4.986, 20.3], [8.328, 10.484, 14.855], [8.124, 0.613, 19.748], [1.349, 7.104, 18.086], [2.953, 8.376, 23.93], [2.979, 9.884, 20.274], [4.972, 8.931, 19.313], [9.893, 4.769, 20.221], [6.454, 5.936, 23.878], [9.766, 7.295, 19.63], [6.453, 8.377, 23.936], [1.515, 0.62, 19.882], [6.459, 9.811, 22.408], [8.211, 0.72, 21.924], [10.478, 2.993, 17.846], [8.09, 6.236, 19.823], [6.452, 4.562, 22.405], [4.921, 3.524, 18.893], [9.951, 3.129, 23.932], [2.953, 0.686, 23.872], [8.205, 7.225, 23.506], [2.952, 3.127, 23.93], [6.324, 8.187, 14.911], [6.564, 9.809, 20.299], [1.205, 8.695, 22.108], [9.95, 5.937, 23.874], [2.956, 9.811, 22.405], [8.682, 7.568, 13.712], [2.422, 4.762, 15.185], [6.573, 4.775, 20.326], [10.009, 8.696, 17.869], [4.111, 0.408, 16.877], [5.048, 2.207, 12.039], [2.726, 9.766, 16.862], [2.584, 9.538, 14.206], [4.227, 5.578, 11.424], [1.807, 2.432, 14.737], [6.297, 6.62, 16.779], [3.892, 5.934, 13.134], [10.094, 9.635, 13.872], [6.34, 7.173, 19.351], [8.696, 2.381, 14.188], [4.611, 0.511, 18.637], [3.511, 2.017, 16.137], [5.519, 8.775, 17.399], [2.761, 5.879, 10.363], [8.803, 2.426, 18.83]]}, "notes_on_the_results": {"known_limit": "Where our DFT code holds a lanthanide's 4f shell in the core, it uses pslibrary's PAW files with an added f projector. That projector was set by agreement with VASP, so a repeat in VASP isn't wholly independent. "}, "run_times": ["melt and quench of 2 cells with the learned potential PET-MAD, 64 runs (164 atoms): 3,313 to 5,301 s each on 4 vCPUs (AMD EPYC, Intel Xeon).", "r²SCAN relaxation in our DFT code, 128 runs (164 atoms): 157 to 1,051 s each on 16 vCPUs (AMD EPYC, Intel Xeon).", "HSE06 single point in our DFT code, 4 runs (164 atoms): 526 to 1,251 s each on 16 vCPUs (AMD EPYC, Intel Xeon)."]}